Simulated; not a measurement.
{"formula": "CuInSnSe4", "space_group": "Imma", "property": "orbital make-up of the electronic states", "method": {"name": "r²SCAN+rVV10, with Löwdin's projections of the states", "program": "our DFT code", "known_error": "In our tests on 61 crystals, our DFT code and VASP agreed within 0.05 eV on a centre and 1 point on a share nine times in ten, but another choice of orbitals often changes a share by 10 to 60% of itself, and typically moves a centre by 0.1 eV, or by 0.3 for an early metal's d and 0.7 for a metal's p."}, "notes": ["Our DFT code projects the states on free atoms' orbitals, made orthogonal by Löwdin's method, and our own script averages over energy, so counts and shares are approximate.", "A shell's centre is the mean energy of the middle 80% of its filled states, over all its element's atoms, and its marks are the means around their 10% and 90% points. Its count includes its share of the bonds, so a formally empty shell has one too.", "Energies are from the valence-band top, and states are counted down to −12 eV, or −17 for In 5s, In 5p, Sn 5s, Sn 5p and Se 4p. A shell may have gaps between its marks, so its centre is a mean and needn't be a level. Weight in a distant band can pull a mark far out, and the centre too.", "The shares of the highest filled and the lowest empty state are means over any states that are degenerate with them. Those within 0.3 eV can differ, since a flatter band nearby can outweigh that state.", "The rest of the states lies in shells that aren't named, such as most elements' outer s, or in no orbital, as between the atoms. Most metals' empty p shells aren't projected on, so their neighbours' counts and shares take in part of that weight.", "These states are calculated without spin–orbit coupling, which would split In 5p, Se 4p and Sn 5p.", "The remaining notes are on the crystal's structure and ground state.", "r²SCAN+rVV10 puts Cu's and Ag's filled d levels too high, so such a compound's gap is typically 0.6 to 1.1 eV too narrow, and can close."], "structure": {"cell": {"a": 7.771, "b": 7.816, "c": 10.991}, "sites": [["Cu", "4e", 0, 0.25, 0.6336], ["In", "4c", 0.25, 0.25, 0.25], ["Sn", "4a", 0, 0, 0], ["Se", "8h", 0, 0.0059, 0.2452], ["Se", "8i", 0.247, 0.25, 0.999]], "relaxed_in": "r²SCAN+rVV10", "starting_structure": "a calculated one from the Alexandria database"}, "values": {"filled_shells": {"Cu 3d": {"electrons_per_atom": 9.7, "centre_eV": -1.72, "lower_mark_eV": -3.1, "upper_mark_eV": -0.6}, "In 5s": {"electrons_per_atom": 1.0, "centre_eV": -6.21, "lower_mark_eV": -12.4, "upper_mark_eV": -3.1}, "In 5p": {"electrons_per_atom": 1.6, "centre_eV": null, "lower_mark_eV": null, "upper_mark_eV": -1.5}, "Sn 5s": {"electrons_per_atom": 1.3, "centre_eV": -7.8, "lower_mark_eV": -13.0, "upper_mark_eV": -4.4}, "Sn 5p": {"electrons_per_atom": 2.0, "centre_eV": null, "lower_mark_eV": null, "upper_mark_eV": -1.8}, "Se 4p": {"electrons_per_atom": 4.6, "centre_eV": -2.82, "lower_mark_eV": -5.7, "upper_mark_eV": -0.6}}, "shares_within_0.3_eV_of_the_valence_band_top_percent": {"Se 4p": 65, "Cu 3d": 31, "Sn 5p": 1, "the rest": 3}, "shares_within_0.3_eV_of_the_conduction_band_bottom_percent": {"Se 4p": 52, "Sn 5s": 22, "Cu 3d": 16, "Sn 5p": 1, "In 5p": 1, "the rest": 8}, "shares_of_the_highest_filled_state_percent": {"Se 4p": 70, "Cu 3d": 28, "the rest": 2}, "shares_of_the_lowest_empty_state_percent": {"Se 4p": 39, "Sn 5s": 18, "Cu 3d": 17, "In 5s": 4, "the rest": 23}}, "ground_state": {"method": "r²SCAN+rVV10", "program": "our DFT code", "energy_above_hull_meV_per_atom": 3, "magnetic_order": "none"}, "notes_on_the_results": {"notes": ["Part of In 5p lies far down, among the s bands, which pull its lower mark down to −13.5 eV, and can pull its centre too, which comes out at −6.21 eV, so neither is given as a value.", "Part of Sn 5p lies far down, among the s bands, which pull its lower mark down to −13.3 eV, and can pull its centre too, which comes out at −5.47 eV, so neither is given as a value."]}, "run_times": {"this_property": ["Our DFT code, r²SCAN+rVV10 single point with density of states (14 atoms, 5×5×5 k-mesh, 9×9×9 k-mesh for the density of states): 43 s on 16 vCPUs (AMD EPYC)."]}}